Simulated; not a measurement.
{"formula": "MgHfIrCu", "space_group": "F-43m", "property": "plasma frequency and Fermi velocity", "method": {"name": "r²SCAN", "program": "The DFT code and BoltzTraP2 26.3.1", "known_error": "In our tests on 28 metals, its plasma frequencies missed the measured ones by 13% in the median and were mostly too high, most of all in the magnets Fe and FeSn, at 1.7 and 2.6 times the measured."}, "notes": ["BoltzTraP2 interpolated the bands from 120 irreducible k-points. The sums over the Fermi surface are at 300 K, without spin–orbit coupling. The plasma frequency is Drude's, unscreened. All electrons are taken to have one mean free path λ, which isn't calculated. Correlations that make electrons heavier are left out."], "values": {"plasma_frequency_eV": 5.23, "rms_fermi_velocity_1e5_m_per_s": 5.2, "resistivity_times_mean_free_path_1e-16_ohm_m2": 10.4}, "structure": {"cell": {"a": 6.347}, "sites": [["Mg", "4a", 0, 0, 0], ["Hf", "4b", 0.5, 0.5, 0.5], ["Ir", "4c", 0.25, 0.25, 0.25], ["Cu", "4d", 0.75, 0.75, 0.75]], "relaxed_in": "r²SCAN", "starting_structure": "a calculated one from the Alexandria database"}, "ground_state": {"method": "r²SCAN", "program": "dft", "energy_above_hull_meV_per_atom": 59, "magnetic_order": "none"}, "notes_on_the_results": {"notes": ["On their own k-mesh, these sums have 0.62 states per eV and atom at the Fermi level."]}, "run_times": {"this_property": ["r²SCAN single point with band energies, 3 runs (4 atoms, 9×9×9 k-mesh): from 8 s (bands at 56 k-points) to 18 s (bands at 320 k-points) on 4 vCPUs (AMD EPYC), summing to 39 s.", "BoltzTraP2, band interpolation and Boltzmann transport, 2 runs (4 atoms, 2 bands): 6 s (56 irreducible k-points) and 6 s (120 irreducible k-points) on 4 vCPUs (AMD EPYC).", "Together these used 3.4 vCPU-minutes."]}}